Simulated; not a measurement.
{"material": "amorphous La₅₆Ba₄₄ oxide", "family": "optical oxide films and glasses", "design": {"base": "La", "second": "Ba", "second_percent": 44, "third": null, "third_percent": 0, "fourth": null, "fourth_percent": 0}, "nominal_atomic_percent": {"Ba": 19.3, "La": 24.56, "O": 56.14}, "method": "One cell of this glass, which learned potentials quenched from the melt and DFT then relaxed. One cell's values scatter about the glass's. Springs kept the hot anions from pairing. So fast a quench leaves more disorder than a real glass has, and the composition may really crystallise or unmix. VASP then calculated the cells in r²SCAN+rVV10 at one k-point, without spin. A cell counts as relaxed if no force is over 0.15 eV/Å. A learned potential proposes how the ions follow a strain or a field, and directions in which it slides are pinned. That can leave one cell's modulus a fifth too high. The moduli are Voigt's averages, an upper bound. Neighbours are counted within 1.32 times the cation's usual distance to its three nearest anions, and their means are over the cations. The mean bond length averages each kind of bond's median. The formation energy is from the elements' crystals and molecules, whose runs had their own cutoff and k-meshes, with no correction. The electrons' responses are plain r²SCAN's. The spectrum is of independent electrons on a finer mesh, with the empty bands raised by HSE06's shift. Tauc's line is fitted where α is 30,000 to 200,000 per cm, and no gap is given where it ends well below the cells' lowest transitions. The index is at 633 nm, from ε∞ in a finite field, with that spectrum's dispersion.", "check_against_measurements": {"summary": "Against measurements on dense films and bulk glasses of oxides and oxynitrides, this method's mean error, and its root-mean-square error in a change, were: density 1% low and 5% (45 cases); Young's modulus 18% low and 21% (29 cases); index 1% high and 3% (34 cases); dielectric constant κ 3% low and 37% (76 cases); Tauc gap 13% low and 23% (31 cases, and 1 with no value). Over amorphous materials of all sorts, they were 1% high and 2% for 50 bond lengths, and 1% high and 13% for 53 coordination numbers. No formation energy or thermal conductivity was compared.", "properties": {"density": {"bar": "met", "least_change_taken_as_resolved": "12%"}, "Young's modulus": {"bar": "missed, with an error in a change of 21% (23% among films), against a bar of 11% and 64% for predicting no change", "least_change_taken_as_resolved": "26%"}, "refractive index": {"bar": "missed, with an error in a change of 4.1% among films, against a bar of 3.5% and 19% for predicting no change", "least_change_taken_as_resolved": "7%"}, "dielectric constant κ": {"bar": "missed, with an error in a change of 37% (45% among films), against a bar of 15% and 90% for predicting no change", "least_change_taken_as_resolved": "57%"}, "Tauc gap": {"bar": "missed, with an error in a change of 23%, against a bar of 9% and 39% for predicting no change", "least_change_taken_as_resolved": "26%"}, "mean bond length": {"bar": "missed, with an error in a change of 2.7% among films, against a bar of 2% and 22% for predicting no change", "least_change_taken_as_resolved": "4%"}, "mean coordination number": {"bar": "missed, with an error in a change of 13% (15% among films), against a bar of 10% and 69% for predicting no change", "least_change_taken_as_resolved": "17%"}}}, "known_limit": "In the comparison with measurements, five of nine films with much La or Zr had a calculated κ of 1.6 to 1.8 times the measured one, though two of LaLuO₃ had a third too little. So a rise in κ that comes from adding either may not be real.", "atoms_in_the_cell": {"Ba": 19, "La": 24, "O": 55}, "density_g_per_cm3": 5.808, "youngs_modulus_gpa": 53.594, "mean_coordination": 5.86, "mean_bond_length_angstrom": 2.537, "formation_energy_ev_per_atom": -3.295, "bulk_modulus_gpa": 56.171, "shear_modulus_gpa": 19.983, "failures": [], "structure_from_the_learned_potential": {"cubic_cell_side_angstrom": 12.535, "positions_angstrom": {"Ba": [[0.119, 1.475, 7.874], [3.145, 1.723, 9.831], [11.46, 8.689, 9.672], [1.888, 7.738, 7.247], [8.731, 2.55, 5.18], [3.199, 9.848, 3.838], [11.547, 7.658, 5.139], [12.196, 3.837, 4.805], [2.207, 6.171, 3.188], [1.085, 11.246, 11.049], [5.584, 10.855, 12.207], [9.404, 12.032, 0.145], [1.179, 11.125, 6.243], [8.152, 10.646, 3.613], [5.748, 1.177, 6.7], [12.067, 9.475, 1.854], [8.262, 7.835, 8.989], [11.873, 2.507, 12.3], [11.27, 0.202, 3.759]], "La": [[2.922, 3.157, 0.85], [8.354, 6.373, 5.822], [2.892, 8.318, 0.233], [10.162, 10.525, 6.607], [4.052, 10.849, 8.723], [8.966, 5.314, 2.316], [5.625, 4.513, 4.153], [5.613, 5.294, 0.012], [2.942, 1.891, 4.168], [4.917, 7.698, 10.059], [5.962, 4.785, 8.303], [7.545, 11.542, 8.961], [6.495, 1.874, 11.146], [6.119, 8.027, 2.211], [1.671, 0.117, 1.597], [9.011, 8.319, 0.076], [5.981, 9.099, 6.213], [8.772, 4.762, 11.222], [11.916, 6.179, 12.468], [9.279, 2.165, 8.705], [6.603, 1.661, 2.289], [2.61, 4.208, 6.97], [2.161, 5.164, 10.395], [11.573, 5.058, 8.354]], "O": [[0.533, 5.542, 6.413], [3.102, 9.465, 10.438], [1.661, 1.095, 11.932], [12.083, 9.325, 7.179], [10.77, 10.318, 4.154], [9.904, 6.853, 10.931], [1.022, 4.375, 12.344], [1.837, 12.201, 3.936], [1.525, 2.274, 6.034], [6.458, 7.005, 7.391], [4.442, 3.029, 7.916], [2.046, 10.472, 0.851], [10.785, 3.17, 6.996], [5.395, 2.066, 4.364], [6.615, 6.05, 10.354], [7.569, 3.596, 3.136], [5.316, 8.343, 12.479], [3.605, 6.012, 8.552], [8.516, 0.632, 3.29], [3.664, 6.38, 11.591], [8.186, 0.718, 7.268], [7.256, 3.532, 0.048], [3.342, 4.363, 4.784], [4.465, 4.607, 1.953], [10.42, 7.382, 1.57], [6.202, 9.658, 9.742], [7.606, 6.493, 0.806], [4.377, 3.347, 11.485], [7.546, 3.384, 9.507], [2.015, 12.061, 8.705], [1.314, 2.62, 2.658], [10.576, 3.599, 10.102], [7.732, 9.899, 1.213], [1.415, 8.2, 4.659], [6.904, 0.414, 0.349], [7.091, 4.287, 6.225], [8.368, 8.935, 5.912], [10.855, 9.769, 12.042], [1.263, 3.614, 8.86], [5.319, 0.09, 9.894], [10.059, 5.351, 4.419], [0.311, 6.499, 10.003], [3.816, 7.868, 2.371], [7.037, 6.48, 3.815], [8.618, 0.65, 10.398], [10.057, 6.604, 7.536], [10.371, 4.5, 0.546], [5.972, 11.176, 7.211], [5.773, 9.599, 3.962], [3.856, 1.292, 1.889], [11.477, 12.368, 6.342], [0.942, 7.373, 1.116], [9.397, 10.156, 8.8], [3.598, 9.55, 6.776], [11.82, 12.52, 1.253]]}}, "structure_relaxed_by_dft": {"cubic_cell_side_angstrom": 12.495, "positions_angstrom": {"Ba": [[0.104, 1.45, 7.898], [3.11, 1.692, 9.772], [11.441, 8.667, 9.624], [1.865, 7.697, 7.234], [8.709, 2.546, 5.139], [3.155, 9.788, 3.8], [11.464, 7.659, 5.123], [12.147, 3.807, 4.832], [2.157, 6.118, 3.161], [1.037, 11.177, 11.063], [5.47, 10.859, 12.197], [9.329, 12.01, 0.173], [1.165, 11.097, 6.22], [8.119, 10.683, 3.619], [5.745, 1.2, 6.677], [12.016, 9.456, 1.874], [8.237, 7.835, 8.939], [11.843, 2.483, 12.272], [11.271, 0.253, 3.731]], "La": [[2.915, 3.128, 0.845], [8.324, 6.344, 5.817], [2.908, 8.269, 0.254], [10.104, 10.538, 6.588], [4.013, 10.795, 8.696], [8.971, 5.336, 2.31], [5.613, 4.506, 4.151], [5.601, 5.295, 0.03], [2.95, 1.878, 4.155], [4.9, 7.677, 10.012], [5.934, 4.779, 8.279], [7.498, 11.509, 8.938], [6.455, 1.88, 11.058], [6.134, 8.041, 2.211], [1.688, 0.096, 1.594], [8.994, 8.312, 0.047], [5.939, 9.073, 6.176], [8.75, 4.741, 11.189], [11.896, 6.166, 12.399], [9.272, 2.144, 8.661], [6.583, 1.739, 2.206], [2.581, 4.179, 6.947], [2.199, 5.098, 10.364], [11.543, 5.052, 8.358]], "O": [[0.524, 5.516, 6.419], [3.094, 9.401, 10.411], [1.675, 1.116, 11.888], [12.02, 9.324, 7.151], [10.716, 10.317, 4.143], [9.88, 6.823, 10.868], [1.023, 4.372, 12.335], [1.811, 12.15, 3.91], [1.564, 2.205, 6.064], [6.411, 6.985, 7.36], [4.42, 3.027, 7.893], [2.175, 10.439, 0.875], [10.78, 3.164, 6.989], [5.413, 2.064, 4.337], [6.608, 6.022, 10.325], [7.558, 3.638, 3.128], [5.323, 8.313, 12.446], [3.586, 5.975, 8.516], [8.556, 0.685, 3.171], [3.664, 6.352, 11.557], [8.188, 0.663, 7.23], [7.212, 3.49, 0.054], [3.305, 4.325, 4.754], [4.506, 4.492, 1.949], [10.366, 7.38, 1.576], [6.168, 9.633, 9.699], [7.609, 6.482, 0.787], [4.328, 3.358, 11.418], [7.534, 3.37, 9.436], [1.96, 11.98, 8.716], [1.298, 2.558, 2.657], [10.547, 3.57, 10.075], [7.737, 9.903, 1.224], [1.386, 8.149, 4.631], [6.834, 0.414, 0.315], [7.073, 4.274, 6.208], [8.32, 8.917, 5.928], [10.895, 9.712, 11.989], [1.216, 3.601, 8.822], [5.263, 0.072, 9.88], [10.033, 5.311, 4.429], [0.352, 6.461, 9.993], [3.839, 7.768, 2.39], [7.019, 6.496, 3.82], [8.56, 0.66, 10.357], [10.025, 6.607, 7.519], [10.356, 4.489, 0.551], [5.908, 11.158, 7.184], [5.744, 9.624, 3.934], [3.842, 1.249, 1.873], [11.424, 12.38, 6.307], [0.939, 7.365, 1.12], [9.375, 10.149, 8.804], [3.572, 9.496, 6.759], [11.81, 12.415, 1.218]]}}, "run_times": ["melt and quench on the learned potential PET-MAD-S 1.6 (with VASP's single points, to correct its pressure), 6 runs (98 atoms): 7,060 to 11,208 s each on 4 vCPUs (AMD EPYC).", "r²SCAN+rVV10 relaxation in VASP, 6 runs (98 atoms): 1,136 to 4,558 s each on 16 vCPUs (AMD EPYC, Intel Xeon).", "r²SCAN response to a field in VASP, 4 runs (98 atoms): 3,300 to 4,787 s each on 16 vCPUs (AMD EPYC, Intel Xeon).", "r²SCAN+rVV10 force constants in VASP, 4 runs (98 atoms): 1,005 to 2,918 s each on 16 vCPUs (AMD EPYC).", "r²SCAN+rVV10 elastic constants in VASP, 6 runs (98 atoms): 2,425 to 3,874 s each on 16 vCPUs (AMD EPYC, Intel Xeon).", "HSE06 levels in VASP, 4 runs (98 atoms): 441 to 757 s each on 16 vCPUs (AMD EPYC, Intel Xeon).", "r²SCAN optical spectrum in VASP, 4 runs (98 atoms): 2,216 to 3,694 s each on 16 vCPUs (AMD EPYC)."]}